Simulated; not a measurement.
{"film": "amorphous La₂Si₂O₇", "gas": "HF", "bond": "Si–O", "reaction": "Si–O + HF → Si–F + H–O", "method": "Plane-wave PAW DFT in VASP 6.6.1, at Γ, in fixed periodic cells with one molecule and no spin. The learned potential PET-MAD, with D3(BJ), proposed paths from each bond's roomiest sides, chose the bonds that DFT repeats, and chose the optimiser's steps. r²SCAN+rVV10 converged every minimum and saddle on its own forces at 400 eV, and relaxed down both sides of each saddle. Vibrations, and the energies that an outcome or a doubt quotes, are also at those settings. The other energies are single points at those structures, at 600 eV and with harder PAW datasets for most non-metals, in r²SCAN+rVV10, r²SCAN, rev-vdW-DF2 and PBE0-D3(BJ), of which the last three may prefer other structures. The top and the products were also tried as a triplet and with opposed spins, in r²SCAN+rVV10.", "cells": "The film is modelled by 6 periodic cells, with no surface, which were chosen from 8 for a low energy, a wide gap and few dangling bonds. First the learned potential PET-MAD-S 1.6 quenched them from the melt at a median of about 70 K/ps, with springs to keep hot anions from pairing. r²SCAN, in an earlier build of our DFT code, then aged each by keeping whichever of over 100 local disturbances lowered it, and r²SCAN+rVV10 relaxed it to zero stress. This record uses 3 of them, with their atoms relaxed again in VASP.", "atoms_in_a_cell": {"La": 20, "O": 70, "Si": 20}, "check_against_measurements": "These reactions missed our check against the literature, which is thin, and covers only H₂O and H₂ at Si–O, Ge–O, Si–Si and Si–N. With zero-point energies, r²SCAN+rVV10's lowest energies of reaction were 0.5 to 1.6 eV under four measured enthalpies, in silica, a sodium silicate and amorphous silicon, with one sign right. That mean error of 1.1 eV, or 530% of their size, misses both our first mark of 35% and the looser 0.3 eV that replaced it. Looking afterwards, we found each measured value between our lowest and typical ones, so these quickly made cells' most strained bonds are probably weaker than those that such measurements see. Only two of three measured orders were right, as H₂ came out harder to free from silicon than from its nitride. Two barriers met their mark of 25% on average, which says little: H₂'s release from silicon was 36% too high, and SiO₂'s typical barrier for H₂O matched a value that a model only extrapolates from the growth of cracks.", "known_errors": "In 14 such reactions of small molecules, all four functionals put the top too low against CCSD(T), by 0.16 to 0.23 eV on average (12 to 18%). So their agreement doesn't bound the error, and a rate may be 10³ to 10⁴ times too high at 25 °C, though tunnelling would raise the true one. Their energies of reaction were 0.03 to 0.05 eV off (4 to 8%). At 26 bonds in films, none of them a sulphide or selenide, our second DFT code agreed in r²SCAN+rVV10 to about 0.01 eV (1 to 2%). So did a 2×2×2 mesh, but for In₂O₃ and silicon's Si–Si, where it was 0.05 to 0.08 eV higher (3 to 13%). The search can miss the molecule's lowest pose near a bond, which leaves a barrier too low. The rest is by the learned potential. In a cell twice as wide, tops moved by 0.05 eV on average (3%) and products by 0.08 eV (13%), mostly down. The choice of random bonds leaves a typical value unsure by about 0.2 eV (11% of a top, and 27% of an energy of reaction), and a lowest value depends on these cells' few most strained bonds. The search is less sure in a film with a metal. In three of six such cases, twice the effort found a top or products 0.3 to 0.4 eV lower (about half the lowest values' mean size). It moved medians by up to 0.4 eV (45% of their mean size) for H₂O, and by up to 1.9 eV (160%) for HBr in Al₂O₃, so a large molecule's typical values in a dense film mean little.", "definitions": "The molecule H–Y splits across one of the film's bonds M–X, to give M–Y and X–H. Here M is Si, X is O, and Y is the molecule's F. In a silicate X may have no second Si, so that the reaction there cuts no bridge between two Si. Energies over the free gas include the strain of making room in a cell of fixed volume, which a surface would spare, and which can outweigh the bonds' own energies in a dense film or for a large molecule. The molecule reacts alone, inside the film. A second molecule, a surface, a charge or a radical can lower the barrier greatly. Other reactions, as where H goes to an atom that isn't bonded to M, weren't searched, and may be easier or end lower. These products too may lie lower once they have moved further apart. The top is the path's highest saddle, and the barrier counts from the lowest minimum found before it, which is usually the intact molecule near the bond or bound to M. Its way through the film to that minimum isn't included, and may be the slower step. The potential also proposed other forms of the molecule and of the products near the path's two ends, and the ways between those and the path weren't followed. The energy of reaction is that of the products' lowest form found. Where the film relaxed lower once the gas was taken away, energies count from that. Rates are for one bond, by harmonic transition-state theory, with no tunnelling or back reaction. Only the molecule, M, X and X's own H vibrate, none more softly than 60 cm⁻¹. A prefactor goes with the barrier as given, and so holds the zero-point term. The rate at 1 bar is the rate once there times the chance that a molecule is there, in equilibrium with an ideal gas, and free energies have each gas at 1 bar. The film needn't last at these temperatures.", "search": "The cells have 240 such bonds. The potential searched 24 at random, and 24 more whose tops or products were their cell's lowest in a quicker look at the rest. At the random ones it found products that didn't last at 11, a saddle at 8, the molecule splitting at another bond first at 4 and the molecule falling apart once it was put there at 1. Those counts aren't DFT's. At each bond with a barrier the potential then tried eight more poses of the intact molecule, and any in which the film had moved far or settled was passed over. DFT relaxed the lowest if it looked likely to add at least 0.08 eV and a tenth to the barrier, beyond any lasting change of the film at the path's start. ", "summary_eV": {"the lowest top over the free gas": {"r²SCAN+rVV10": -0.63, "r²SCAN": -0.43, "rev-vdW-DF2": -0.46, "PBE0-D3(BJ)": -0.45, "note": "Of the 6 bonds studied, the molecule splits at another bond first at 2. By the potential, the molecule splits at another bond first at 4 of 24 random bonds, so it may have easier ways to react. M and X stay bonded."}, "the barrier at the bond with the lowest top": {"r²SCAN+rVV10": 0.02, "r²SCAN": 0.02, "rev-vdW-DF2": 0.01, "PBE0-D3(BJ)": 0.04, "note": "Of the 6 bonds studied, the molecule splits at another bond first at 2. By the potential, the molecule splits at another bond first at 4 of 24 random bonds, so it may have easier ways to react. M and X stay bonded."}, "the lowest energy of reaction": {"r²SCAN+rVV10": -1.39, "r²SCAN": -1.17, "rev-vdW-DF2": -1.18, "PBE0-D3(BJ)": -1.13}, "a typical top over the free gas": {"r²SCAN+rVV10": 0.55, "r²SCAN": 0.76, "rev-vdW-DF2": 0.7, "PBE0-D3(BJ)": 0.79, "note": "It's over 2 bonds. The potential found a path of this reaction's own at only 9 of 24 random bonds. Of the 3 typical bonds studied, the molecule splits at another bond first at 1. M and X stay bonded at 2 of them."}, "a typical barrier": {"r²SCAN+rVV10": 0.98, "r²SCAN": 1.0, "rev-vdW-DF2": 0.93, "PBE0-D3(BJ)": 1.07, "note": "It's over 2 bonds. The potential found a path of this reaction's own at only 9 of 24 random bonds. Of the 3 typical bonds studied, the molecule splits at another bond first at 1. M and X stay bonded at 2 of them."}, "a typical energy of reaction": {"r²SCAN+rVV10": 0.15, "r²SCAN": 0.35, "rev-vdW-DF2": 0.33, "PBE0-D3(BJ)": 0.37, "note": "It's over 3 bonds. The potential found a path of this reaction's own at only 9 of 24 random bonds. M and X stay bonded at 2 of them."}}, "methods_agree_on": {"the sign of the lowest energy of reaction": true, "the sign of a typical energy of reaction": true, "the order of the bonds' tops": true, "the order of their energies of reaction": true}, "bonds": [{"cell": 1, "atoms_M_and_X": [93, 35], "chosen_for": "being typical", "outcome": "The path has 2 saddles. The barrier counts from another minimum of the molecule's, which lies 0.24 eV under the path's start. The molecule rests on another atom than M, and the barrier includes its move from there, where it may split more easily. With the rest of the film held, the reacting atoms have no unstable vibration at the top, so their softest stands in for it, and any rate is rougher. M and X stay bonded in the products.", "over_the_free_gas_and_the_bare_film_eV": {"before the top": {"r²SCAN+rVV10": -0.22, "r²SCAN": -0.03, "rev-vdW-DF2": 0.0, "PBE0-D3(BJ)": -0.09}, "top": {"r²SCAN+rVV10": 0.54, "r²SCAN": 0.75, "rev-vdW-DF2": 0.64, "PBE0-D3(BJ)": 0.79}, "products": {"r²SCAN+rVV10": 0.48, "r²SCAN": 0.69, "rev-vdW-DF2": 0.59, "PBE0-D3(BJ)": 0.7}}, "barrier_eV": {"r²SCAN+rVV10": 0.76, "r²SCAN": 0.78, "rev-vdW-DF2": 0.65, "PBE0-D3(BJ)": 0.88}, "r²SCAN+rVV10": {"zero-point_energies_to_add_eV": {"before the top": 0.06, "top": 0.07, "products": 0.09}, "each_step's_start,_saddle_and_end_over_the_path's_start,_at_the_search's_settings,_eV": [[0.0, 0.49, 0.49], [0.49, 0.49, 0.43]], "bare_film": {"M's_neighbours_Å": "O 1.61, O 1.63, O 1.65, O 1.66", "X's_neighbours_Å": "Si 1.65, Si 1.66", "angles_at_X_from_M_degrees": [118], "distances_Å": {"M–X": 1.66}, "Bader_charges": {"M": 3.21, "X": -1.65}, "gap_at_Γ_eV": {"r²SCAN+rVV10": 4.9, "PBE0-D3(BJ)": 6.96}}, "before the top": {"distances_Å": {"M–X": 1.64, "M–Y": 3.0, "Y–H": 1.06, "X–H": 2.99}, "Bader_charges": {"M": 3.21, "X": -1.65, "Y": -0.8, "H": 0.71}, "Y's_neighbours_Å": "H 1.06, La 2.55, La 2.69", "other_bonds_changed": {"made": {"La–F(Y)": 2}}, "gap_at_Γ_eV": {"r²SCAN+rVV10": 4.88, "PBE0-D3(BJ)": 6.93}}, "top": {"distances_Å": {"M–X": 1.75, "M–Y": 2.3, "Y–H": 2.15, "X–H": 1.01}, "Bader_charges": {"M": 3.21, "X": -1.57, "Y": -0.84, "H": 0.69}, "other_bonds_changed": {"made": {"La–F(Y)": 2, "La–O": 1}, "parted": {"La–O": 1}}, "gap_at_Γ_eV": {"r²SCAN+rVV10": 4.81, "PBE0-D3(BJ)": 6.9}}, "products": {"distances_Å": {"M–X": 1.78, "M–Y": 1.86, "Y–H": 2.15, "X–H": 1.02}, "Bader_charges": {"M": 3.23, "X": -1.56, "Y": -0.87, "H": 0.68}, "Y's_neighbours_Å": "Si 1.86, La 2.75, La 2.93", "other_bonds_changed": {"made": {"La–F(Y)": 1, "La–O": 1}, "parted": {"La–O": 1}}, "gap_at_Γ_eV": {"r²SCAN+rVV10": 4.82, "PBE0-D3(BJ)": 6.9}}, "atoms_about_M_at_the_top_Å": "Si(M) 0.00 0.00 0.00; O 1.04 -1.19 -0.20; O -1.44 -0.70 -0.28; O -0.17 1.30 -1.00; O(X) -0.01 0.44 1.69; F(Y) 1.95 1.19 0.25; H(H) 0.91 0.64 2.05; Si -0.59 2.85 -0.60; Si -1.19 -0.38 2.73; O -0.81 -1.92 2.32; O -1.36 2.82 0.84; La 2.85 -0.46 -1.54; O -2.64 0.04 2.29; O 0.70 3.80 -0.47; O 2.16 0.72 3.44; O -0.59 -0.24 4.21; O 0.56 3.43 2.74; La 2.70 3.67 0.96; O 4.02 2.02 1.86; La 0.55 1.84 4.75", "rates": {"25 °C": {"log10_prefactor_per_s": 12.6, "log10_rate_once_there_per_s": -0.2, "log10_rate_at_1_bar_per_s": -4.7, "its_range_over_the_methods": [-8.8, -4.7], "free_energy_of_reaction_eV": 0.99}, "400 °C": {"log10_prefactor_per_s": 12.9, "log10_rate_once_there_per_s": 7.2, "log10_rate_at_1_bar_per_s": 0.8, "its_range_over_the_methods": [-1.0, 0.8], "free_energy_of_reaction_eV": 1.58}, "900 °C": {"log10_prefactor_per_s": 13.0, "log10_rate_once_there_per_s": 9.7, "log10_rate_at_1_bar_per_s": 2.8, "its_range_over_the_methods": [1.7, 2.8], "free_energy_of_reaction_eV": 2.34}}}}, {"cell": 1, "atoms_M_and_X": [103, 51], "chosen_for": "a low top", "outcome": "The path has one saddle. The molecule rests on another atom than M, and the barrier includes its move from there, where it may split more easily. With the rest of the film held, the reacting atoms have no unstable vibration at the top, so their softest stands in for it, and any rate is rougher. With the final settings and zero-point energies next to no barrier is left, so it has no rate. M and X stay bonded in the products.", "over_the_free_gas_and_the_bare_film_eV": {"before the top": {"r²SCAN+rVV10": -0.64, "r²SCAN": -0.45, "rev-vdW-DF2": -0.47, "PBE0-D3(BJ)": -0.48}, "top": {"r²SCAN+rVV10": -0.63, "r²SCAN": -0.43, "rev-vdW-DF2": -0.46, "PBE0-D3(BJ)": -0.45}, "products": {"r²SCAN+rVV10": -0.68, "r²SCAN": -0.49, "rev-vdW-DF2": -0.51, "PBE0-D3(BJ)": -0.51}}, "barrier_eV": {"r²SCAN+rVV10": 0.02, "r²SCAN": 0.02, "rev-vdW-DF2": 0.01, "PBE0-D3(BJ)": 0.04}, "r²SCAN+rVV10": {"zero-point_energies_to_add_eV": {"before the top": 0.05, "top": 0.03, "products": 0.11}, "bare_film": {"M's_neighbours_Å": "O 1.61, O 1.61, O 1.62, O 1.68", "X's_neighbours_Å": "Si 1.61, La 2.48, La 2.50", "angles_at_X_from_M_degrees": [121, 125], "distances_Å": {"M–X": 1.61}, "Bader_charges": {"M": 3.21, "X": -1.55}, "gap_at_Γ_eV": {"r²SCAN+rVV10": 4.9, "PBE0-D3(BJ)": 6.96}}, "before the top": {"distances_Å": {"M–X": 1.64, "M–Y": 2.86, "Y–H": 1.03, "X–H": 1.38}, "Bader_charges": {"M": 3.21, "X": -1.53, "Y": -0.81, "H": 0.7}, "Y's_neighbours_Å": "H 1.03, La 2.87", "other_bonds_changed": {"made": {"La–F(Y)": 1}}, "gap_at_Γ_eV": {"r²SCAN+rVV10": 4.9, "PBE0-D3(BJ)": 7.03}}, "top": {"distances_Å": {"M–X": 1.64, "M–Y": 2.74, "Y–H": 1.07, "X–H": 1.32}, "Bader_charges": {"M": 3.21, "X": -1.53, "Y": -0.81, "H": 0.69}, "other_bonds_changed": {"made": {"La–F(Y)": 1}}, "gap_at_Γ_eV": {"r²SCAN+rVV10": 4.91, "PBE0-D3(BJ)": 7.04}}, "products": {"distances_Å": {"M–X": 1.72, "M–Y": 1.91, "Y–H": 1.95, "X–H": 0.98}, "Bader_charges": {"M": 3.23, "X": -1.45, "Y": -0.87, "H": 0.64}, "Y's_neighbours_Å": "Si 1.91, La 2.65, La 2.92", "other_bonds_changed": {"made": {"La–F(Y)": 2}}, "gap_at_Γ_eV": {"r²SCAN+rVV10": 4.82, "PBE0-D3(BJ)": 7.05}}, "atoms_about_M_at_the_top_Å": "Si(M) 0.00 0.00 0.00; O 0.51 -0.60 1.40; O -1.55 0.41 0.15; O(X) 0.86 1.25 -0.63; O 0.06 -1.17 -1.17; H(H) 0.64 2.03 0.40; F(Y) 0.34 2.34 1.38; Si -0.06 -2.85 -0.90; La 2.26 0.54 2.54; La 3.38 1.00 -1.14; La 0.06 2.55 -2.90; O 3.16 2.21 1.10; O 2.71 3.42 -1.52; O 0.03 2.48 3.97; O -1.87 3.87 2.53; O 1.93 4.65 0.73", "rates": {"25 °C": {"free_energy_of_reaction_eV": -0.15}, "400 °C": {"free_energy_of_reaction_eV": 0.42}, "900 °C": {"free_energy_of_reaction_eV": 1.15}}}}, {"cell": 1, "atoms_M_and_X": [104, 48], "chosen_for": "being typical", "outcome": "The path has one saddle. The molecule rests on another atom than M, and the barrier includes its move from there, where it may split more easily. With the rest of the film held, the reacting atoms have no unstable vibration at the top, so their softest stands in for it, and any rate is rougher. M and X stay bonded in the products.", "over_the_free_gas_and_the_bare_film_eV": {"before the top": {"r²SCAN+rVV10": -0.64, "r²SCAN": -0.45, "rev-vdW-DF2": -0.46, "PBE0-D3(BJ)": -0.49}, "top": {"r²SCAN+rVV10": 0.57, "r²SCAN": 0.77, "rev-vdW-DF2": 0.76, "PBE0-D3(BJ)": 0.78}, "products": {"r²SCAN+rVV10": 0.45, "r²SCAN": 0.65, "rev-vdW-DF2": 0.63, "PBE0-D3(BJ)": 0.63}}, "barrier_eV": {"r²SCAN+rVV10": 1.21, "r²SCAN": 1.22, "rev-vdW-DF2": 1.22, "PBE0-D3(BJ)": 1.27}, "r²SCAN+rVV10": {"zero-point_energies_to_add_eV": {"before the top": 0.05, "top": 0.06, "products": 0.12}, "bare_film": {"M's_neighbours_Å": "O 1.59, O 1.61, O 1.67, O 1.67", "X's_neighbours_Å": "Si 1.61, La 2.49, La 2.54, La 3.02", "angles_at_X_from_M_degrees": [94, 96, 145], "distances_Å": {"M–X": 1.61}, "Bader_charges": {"M": 3.21, "X": -1.55}, "gap_at_Γ_eV": {"r²SCAN+rVV10": 4.9, "PBE0-D3(BJ)": 6.96}}, "before the top": {"distances_Å": {"M–X": 1.61, "M–Y": 3.62, "Y–H": 1.04, "X–H": 3.2}, "Bader_charges": {"M": 3.21, "X": -1.55, "Y": -0.81, "H": 0.7}, "Y's_neighbours_Å": "H 1.04, La 2.85", "other_bonds_changed": {"made": {"La–F(Y)": 1}}, "gap_at_Γ_eV": {"r²SCAN+rVV10": 4.92, "PBE0-D3(BJ)": 7.02}}, "top": {"distances_Å": {"M–X": 1.66, "M–Y": 2.59, "Y–H": 1.45, "X–H": 1.06}, "Bader_charges": {"M": 3.22, "X": -1.52, "Y": -0.8, "H": 0.67}, "other_bonds_changed": {"made": {"La–F(Y)": 1}}, "gap_at_Γ_eV": {"r²SCAN+rVV10": 4.99, "PBE0-D3(BJ)": 7.04}}, "products": {"distances_Å": {"M–X": 1.69, "M–Y": 1.84, "Y–H": 1.93, "X–H": 1.01}, "Bader_charges": {"M": 3.24, "X": -1.49, "Y": -0.86, "H": 0.66}, "Y's_neighbours_Å": "Si 1.84, La 2.70", "other_bonds_changed": {"made": {"La–F(Y)": 1}}, "gap_at_Γ_eV": {"r²SCAN+rVV10": 4.91, "PBE0-D3(BJ)": 7.04}}, "atoms_about_M_at_the_top_Å": "Si(M) 0.00 0.00 0.00; O 1.10 0.98 -0.59; O -1.44 0.34 -0.72; O 0.01 -0.06 1.66; O(X) 0.41 -1.54 -0.47; H(H) -0.30 -2.01 0.16; F(Y) -1.67 -1.88 0.62; Si 1.26 -1.09 2.29; Si -3.01 0.38 -0.21; La 3.07 -0.59 -0.84; O 0.98 -2.64 1.97; La -2.00 -2.43 -1.76; O -3.70 -1.08 -0.56; O -0.87 -4.08 -0.16; La 1.50 -4.07 -0.33; O -0.01 -3.50 -2.64; Si -1.93 -4.84 0.77; O -3.42 -4.21 0.80", "rates": {"25 °C": {"log10_prefactor_per_s": 12.2, "log10_rate_once_there_per_s": -8.3, "log10_rate_at_1_bar_per_s": -8.3, "its_range_over_the_methods": [-9.4, -8.3], "free_energy_of_reaction_eV": 1.0}, "400 °C": {"log10_prefactor_per_s": 12.3, "log10_rate_once_there_per_s": 3.2, "log10_rate_at_1_bar_per_s": 0.5, "its_range_over_the_methods": [-1.1, 0.5], "free_energy_of_reaction_eV": 1.6}, "900 °C": {"log10_prefactor_per_s": 12.3, "log10_rate_once_there_per_s": 7.1, "log10_rate_at_1_bar_per_s": 2.5, "its_range_over_the_methods": [1.5, 2.5], "free_energy_of_reaction_eV": 2.38}}}}, {"cell": 1, "atoms_M_and_X": [107, 57], "chosen_for": "being typical", "outcome": "By DFT, the molecule splits at another bond first, so only these products are given, as DFT relaxed them from the potential's.", "over_the_free_gas_and_the_bare_film_eV": {"products": {"r²SCAN+rVV10": -0.48, "r²SCAN": -0.28, "rev-vdW-DF2": -0.23, "PBE0-D3(BJ)": -0.23}}, "r²SCAN+rVV10": {"zero-point_energies_to_add_eV": {"products": 0.11}, "bare_film": {"M's_neighbours_Å": "O 1.60, O 1.62, O 1.63, O 1.64", "X's_neighbours_Å": "Si 1.60, La 2.35, La 2.78", "angles_at_X_from_M_degrees": [124, 134], "distances_Å": {"M–X": 1.6}, "Bader_charges": {"M": 3.22, "X": -1.55}, "gap_at_Γ_eV": {"r²SCAN+rVV10": 4.9, "PBE0-D3(BJ)": 6.96}}, "products": {"distances_Å": {"M–X": 3.29, "M–Y": 1.61, "Y–H": 2.13, "X–H": 0.97}, "Bader_charges": {"M": 3.23, "X": -1.32, "Y": -0.87, "H": 0.59}, "Y's_neighbours_Å": "Si 1.61, La 2.87", "other_bonds_changed": {"made": {"La–O": 3, "La–F(Y)": 1, "La–O(X)": 2}, "parted": {"La–O(X)": 1, "La–O": 2}}, "gap_at_Γ_eV": {"r²SCAN+rVV10": 4.52, "PBE0-D3(BJ)": 6.61}}, "atoms_about_M_in_the_products_Å": "Si(M) 0.00 0.00 0.00; O 0.10 0.91 1.31; O -0.72 -1.42 0.16; F(Y) 1.50 -0.21 -0.55; O -0.83 0.87 -1.11; H(H) 2.16 -1.36 1.12; Si -0.76 0.48 -2.72; O(X) 2.51 -0.92 1.91; La 2.62 1.62 1.37; O 2.17 2.44 -0.98; O 1.91 -2.83 -1.75; Si 3.10 -2.90 -0.64; O 3.99 -1.53 -0.62; O 2.71 -3.34 0.86; O 2.12 1.04 3.77; La 2.14 -3.12 3.29; O 4.45 0.63 2.86; Si 3.48 0.28 4.14; La 4.98 -1.42 1.60; O 3.50 -1.30 4.50", "rates": {"25 °C": {"free_energy_of_reaction_eV": 0.05}, "400 °C": {"free_energy_of_reaction_eV": 0.62}, "900 °C": {"free_energy_of_reaction_eV": 1.35}}}}, {"cell": 1, "atoms_M_and_X": [107, 88], "chosen_for": "a low top", "outcome": "By DFT, the molecule splits at another bond first, so only these products are given, as DFT relaxed them from the potential's. M and X stay bonded in the products.", "over_the_free_gas_and_the_bare_film_eV": {"products": {"r²SCAN+rVV10": -0.56, "r²SCAN": -0.37, "rev-vdW-DF2": -0.41, "PBE0-D3(BJ)": -0.35}}, "r²SCAN+rVV10": {"zero-point_energies_to_add_eV": {"products": 0.11}, "bare_film": {"M's_neighbours_Å": "O 1.60, O 1.62, O 1.63, O 1.64", "X's_neighbours_Å": "Si 1.63, La 2.37, La 2.45", "angles_at_X_from_M_degrees": [94, 133], "distances_Å": {"M–X": 1.63}, "Bader_charges": {"M": 3.22, "X": -1.54}, "gap_at_Γ_eV": {"r²SCAN+rVV10": 4.9, "PBE0-D3(BJ)": 6.96}}, "products": {"distances_Å": {"M–X": 1.73, "M–Y": 1.82, "Y–H": 2.17, "X–H": 0.98}, "Bader_charges": {"M": 3.25, "X": -1.47, "Y": -0.86, "H": 0.65}, "Y's_neighbours_Å": "Si 1.82, La 2.42", "other_bonds_changed": {"made": {"La–F(Y)": 1, "La–O": 1}}, "gap_at_Γ_eV": {"r²SCAN+rVV10": 4.85, "PBE0-D3(BJ)": 6.96}}, "atoms_about_M_in_the_products_Å": "Si(M) 0.00 0.00 0.00; O 0.21 0.27 -1.59; O 0.33 1.06 1.20; O -1.67 0.36 0.00; O(X) -0.24 -1.68 0.35; F(Y) 1.78 -0.39 0.06; H(H) 0.57 -2.05 0.77; La -2.85 -1.29 0.99; La 2.76 1.58 1.06; La -0.37 -3.36 -1.74; O 2.61 -2.82 0.93; O 0.18 -1.90 3.48; Si 3.08 -2.77 -0.64; O 4.18 -1.55 -0.75", "rates": {"25 °C": {"free_energy_of_reaction_eV": -0.03}, "400 °C": {"free_energy_of_reaction_eV": 0.55}, "900 °C": {"free_energy_of_reaction_eV": 1.3}}}}, {"cell": 2, "atoms_M_and_X": [99, 34], "chosen_for": "low products", "outcome": "The path has 2 saddles. The barrier counts from another minimum of the molecule's, which lies 0.11 eV under the path's start. The molecule rests on another atom than M, and the barrier includes its move from there, where it may split more easily. With the rest of the film held, the reacting atoms have no unstable vibration at the top, so their softest stands in for it, and any rate is rougher.", "over_the_free_gas_and_the_bare_film_eV": {"top": {"r²SCAN+rVV10": 0.21, "r²SCAN": 0.44, "rev-vdW-DF2": 0.27, "PBE0-D3(BJ)": 0.51}, "products": {"r²SCAN+rVV10": -1.39, "r²SCAN": -1.17, "rev-vdW-DF2": -1.18, "PBE0-D3(BJ)": -1.13}}, "r²SCAN+rVV10": {"zero-point_energies_to_add_eV": {"before the top": 0.03, "top": 0.09, "products": 0.09}, "each_step's_start,_saddle_and_end_over_the_path's_start,_at_the_search's_settings,_eV": [[-0.01, 0.92, -0.27], [-0.27, -0.23, -0.61]], "bare_film": {"M's_neighbours_Å": "O 1.62, O 1.63, O 1.64, O 1.64", "X's_neighbours_Å": "Si 1.64, La 2.39, La 2.43", "angles_at_X_from_M_degrees": [96, 108], "distances_Å": {"M–X": 1.64}, "Bader_charges": {"M": 3.2, "X": -1.52}, "gap_at_Γ_eV": {"r²SCAN+rVV10": 4.51, "PBE0-D3(BJ)": 6.59}}, "before the top": {"distances_Å": {"M–X": 1.65, "M–Y": 3.83, "Y–H": 1.05, "X–H": 1.34}, "Bader_charges": {"M": 3.21, "X": -1.52, "Y": -0.81, "H": 0.72}, "Y's_neighbours_Å": "H 1.05, La 2.75", "other_bonds_changed": {"made": {"La–F(Y)": 1}}, "gap_at_Γ_eV": {"r²SCAN+rVV10": 4.52, "PBE0-D3(BJ)": 6.63}}, "top": {"distances_Å": {"M–X": 1.78, "M–Y": 2.01, "Y–H": 2.08, "X–H": 0.99}, "Bader_charges": {"M": 3.21, "X": -1.47, "Y": -0.88, "H": 0.67}, "other_bonds_changed": {"made": {"Si–F(Y)": 1}, "parted": {"La–O": 1}}, "gap_at_Γ_eV": {"r²SCAN+rVV10": 4.55, "PBE0-D3(BJ)": 6.65}}, "products": {"distances_Å": {"M–X": 3.46, "M–Y": 1.68, "Y–H": 3.68, "X–H": 0.98}, "Bader_charges": {"M": 3.2, "X": -1.36, "Y": -0.88, "H": 0.63}, "Y's_neighbours_Å": "Si 1.68, La 2.58, La 2.71", "other_bonds_changed": {"made": {"La–O": 3, "La–F(Y)": 2}, "parted": {"La–O": 2}}, "gap_at_Γ_eV": {"r²SCAN+rVV10": 4.51, "PBE0-D3(BJ)": 6.59}}, "atoms_about_M_at_the_top_Å": "Si(M) 0.00 0.00 0.00; O -1.34 0.41 -0.82; O 0.37 -1.52 -0.49; O 1.10 1.06 -0.70; O(X) 0.81 0.33 1.55; F(Y) -1.17 -0.88 1.37; H(H) 0.10 0.53 2.22; O -1.47 1.24 2.51; La 1.76 -2.06 1.74; La 2.18 2.32 0.91; O 0.07 3.19 1.80; Si -1.48 2.78 1.94; Si -2.53 -0.05 2.72; O -0.36 -3.42 1.79; O -3.58 -0.44 1.57; O -2.03 -1.08 3.86", "rates": {"25 °C": {"log10_prefactor_per_s": 11.2, "its_range_over_the_methods": [-8.5, -4.8], "free_energy_of_reaction_eV": -0.89}, "400 °C": {"log10_prefactor_per_s": 11.8, "its_range_over_the_methods": [0.7, 2.9], "free_energy_of_reaction_eV": -0.34}, "900 °C": {"log10_prefactor_per_s": 12.0, "log10_rate_at_1_bar_per_s": 3.9, "its_range_over_the_methods": [2.6, 3.9], "free_energy_of_reaction_eV": 0.36}}}, "doubts": ["Some of these results are doubtful; see the notes after them."], "notes_on_the_results": {"doubts": ["The path's stretches weren't all joined by saddles' own descents, so it may have a further hump."]}}, {"cell": 2, "atoms_M_and_X": [110, 52], "chosen_for": "a low top", "no_result": "r²SCAN+rVV10 gave no result here. The molecule split at another bond first."}], "run_times": ["r²SCAN+rVV10 relaxation of the film alone, in VASP, 3 runs (110 atoms): 386 to 2,572 s each on 16 vCPUs (AMD EPYC, Intel Xeon).", "a search for the reaction's paths with the learned potential PET-MAD and D3(BJ), 3 runs (112 atoms): 6,371 to 9,570 s each on 8 vCPUs (AMD EPYC, Intel Xeon).", "r²SCAN+rVV10 search for the saddle and its two sides, in VASP, with the learned potential PET-MAD choosing the steps, 7 runs (112 atoms): 1,040 to 25,706 s each on 16 vCPUs (AMD EPYC, Intel Xeon).", "r²SCAN+rVV10 relaxation of the products, in VASP, with the learned potential PET-MAD choosing the steps, 7 runs (112 atoms): 548 to 1,700 s each on 16 vCPUs (AMD EPYC, Intel Xeon).", "r²SCAN+rVV10 relaxation of the film once the gas is taken out, in VASP, with the learned potential PET-MAD choosing the steps, 7 runs (110 atoms): 551 to 2,738 s each on 16 vCPUs (AMD EPYC, Intel Xeon).", "a search for the molecule's other poses with the learned potential PET-MAD and D3(BJ), 4 runs (112 atoms): 88 to 138 s each on 4 vCPUs (AMD EPYC).", "single points in r²SCAN+rVV10, then rev-vdW-DF2, then r²SCAN, then PBE0-D3(BJ), in VASP, 17 runs (2 to 112 atoms): 238 to 7,828 s each on 16 vCPUs (AMD EPYC, Intel Xeon).", "r²SCAN+rVV10 vibrations of the reacting atoms, by finite differences, in VASP, 20 runs (110 to 112 atoms): 1,252 to 6,088 s each on 16 vCPUs (AMD EPYC, Intel Xeon).", "r²SCAN+rVV10 single points with no spin, opposed spins and as a triplet, in VASP, 10 runs (112 atoms): 1,758 to 7,959 s each on 16 vCPUs (AMD EPYC, Intel Xeon).", "r²SCAN+rVV10 relaxation of the intact molecule, in VASP, with the learned potential PET-MAD choosing the steps (112 atoms): 434 s on 16 vCPUs (AMD EPYC).", "r²SCAN+rVV10 relaxation and vibrations of the free gas, in VASP (2 atoms): 341 s on 16 vCPUs (Intel Xeon)."]}